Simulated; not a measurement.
{"formula": "C7H4N2O2Se", "space_group": "P2_1", "property": "spin–orbit splittings at the band edges", "method": {"name": "r²SCAN with spin–orbit coupling", "program": "dft", "known_error": "In our tests on 11 semiconductors with no atom heavier than tellurium, r²SCAN's split-off energies were typically 5% under the measured ones (in Carrier and Wei, arXiv:cond-mat/0403409), while its gaps are usually too narrow, and its spin splittings have had only one test against measurement (Sakano et al., arXiv:1205.3005)."}, "notes": ["The bands, and so the gap, were made self-consistent with spin–orbit coupling, with no atom moved.", "Coordinates of k are in the reciprocal axes of the conventional cell."], "caution": "The crystal's structure or ground state is in some doubt; see the notes after the results.", "structure": {"cell": {"a": 3.828, "b": 6.843, "c": 14.364, "beta": 98.74}, "sites": [["C", "2a", -0.0223, -0.001, 0.2552], ["C", "2a", -0.0067, 1, 0.1589], ["C", "2a", 0.1066, 0.8429, 0.3119], ["C", "2a", 0.1418, 0.8432, 0.119], ["C", "2a", 0.2564, 0.6826, 0.2732], ["C", "2a", 0.2722, 0.6865, 0.1761], ["C", "2a", 0.324, 0.5548, 0.4594], ["H", "2a", 0.1126, 0.622, 0.8843], ["H", "2a", 0.1384, 0.6203, 0.7122], ["H", "2a", 0.0881, 0.8483, 0.3862], ["H", "2a", 0.1647, 0.8392, 0.0449], ["O", "2a", 0.4567, 0.5325, 0.0492], ["O", "2a", 0.4439, 0.8912, 0.8144], ["N", "2a", 0.2596, 0.6031, 0.5323], ["N", "2a", 0.4353, 0.5285, 0.1333], ["Se", "2a", 0.4404, 0.4612, 0.3462]], "relaxed_in": "r²SCAN+rVV10", "starting_structure": "a measured one from the Crystallography Open Database"}, "values": {"r²SCAN_gap_without_the_coupling_eV": 1.99, "r²SCAN_gap_with_the_coupling_eV": 1.99, "valence_top_at": "Γ", "conduction_bottom_at": "zone-boundary point k = (0.5, 0, −0.5)", "valence_spin_splitting_meV": 0, "valence_spin_splitting_coefficient_α_eV_Å": "under 0.05", "conduction_spin_splitting_meV": 0, "conduction_spin_splitting_coefficient_α_eV_Å": "under 0.05"}, "ground_state": {"method": "r²SCAN+rVV10", "program": "dft", "energy_above_hull_meV_per_atom": 512, "magnetic_order": "none"}, "notes_on_the_results": {"notes": ["Without the coupling, neither edge is a threefold level that lies clear of the other bands, so no split-off energy is given.", "Spins at the valence edge: the band's two branches lie within 1 meV of each other. Near Γ they have no splitting that is linear in k, or one with a coefficient under 0.05 eV Å. The fit gives about 0.017, which is too small to be resolved here.", "Spins at the conduction edge: the band's two branches lie within 1 meV of each other. Near the zone-boundary point k = (0.5, 0, −0.5) they have no splitting that is linear in k, or one with a coefficient under 0.05 eV Å.", "The remaining notes are on the crystal's structure and ground state.", "Its volume ends 7% smaller than in the measured structure from which it began. The calculation leaves out thermal and zero-point expansion.", "In our tests on crystals of molecules, so narrow a gap in r²SCAN+rVV10 was typically 25 to 40% narrower than HSE06's, which may itself be too narrow."]}, "run_times": {"this_property": ["r²SCAN single point (32 atoms, 24 k-points): 25 s on 4 vCPUs (Intel Xeon).", "r²SCAN single point (32 atoms, 112 k-points): 20 s on 16 vCPUs (Intel Xeon).", "r²SCAN single point with band energies, 2 runs (32 atoms, 24 k-points): 13 s (bands at 30 k-points) and 25 s (bands at 85 k-points) on 16 vCPUs (Intel Xeon).", "r²SCAN+SOC single point with band energies (32 atoms, 24 k-points, with a search for the band edges over many further k-points): 2.1 min on 16 vCPUs (Intel Xeon).", "Together these used 52 vCPU-minutes."]}}